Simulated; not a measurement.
{"formula": "La2ScNi9", "space_group": "R-3m", "property": "magnetic ground state among collinear orders", "method": {"name": "r²SCAN", "program": "dft", "known_error": "On metals of V to Ni other than oxides and halides in our tests, it told rightly whether a magnet has a net moment or is an antiferromagnet in 82 of 96, made strong magnets' net moments 14% too large on average, and gave moments to 13 of 22 that have no magnetic order. Its competing phases and elements may have used any of our builds. Put on one zero, their energies agreed within 0.13 meV per atom in nine of ten, but about one magnetic run in fifty ended in another state."}, "notes": ["The moments are spins alone, and a site's is that within a sphere whose radius is about 0.4 of its atom's shortest bond.", "A label such as Ni2 counts that element's sites, in the structure's order.", "Plain r²SCAN's moments in the antiferromagnetic metals that we tested were about right where the measured ones are large, but 1 to 2 μB too high where those are about 2 μB or less. Plain r²SCAN also gives moments, small or large, to many metals that have no magnetic order."], "caution": "Some of these results are doubtful; see the notes after them.", "structure": {"cell": {"a": 4.89, "c": 24.987}, "sites": [["La", "6c", 0, 0, 0.1359], ["Sc", "3a", 0, 0, 0], ["Ni", "3b", 0, 0, 0.5], ["Ni", "6c", 0, 0, 0.3329], ["Ni", "18h", 0.1663, 0.8337, 0.4104]], "relaxed_in": "r²SCAN", "starting_structure": "a calculated one from the Alexandria database"}, "values": {"magnetic_order": "antiferromagnetic", "kind_of_order_is_decided_in_this_method": false, "net_moment_μB_per_formula_unit": 0.0, "site_moments_μB": {"La": [0.03, -0.03], "Sc": [0.1, -0.1], "Ni2": [0.38, -0.38], "Ni3": [0.25, -0.25]}, "list_of_orders": [{"order": "parallel spins", "energy_meV_per_magnetic_atom": 0}, {"order": "the ground state's order (spins opposed in all of the Ni3–Ni3 pairs at 4.70 Å)", "energy_meV_per_magnetic_atom": 0.2}, {"order": "no moments", "energy_meV_per_magnetic_atom": 6.7}]}, "ground_state": {"method": "r²SCAN", "program": "dft", "energy_above_hull_meV_per_atom": 53}, "notes_on_the_results": {"notes": ["By their coarse meshes of k-points, the list's energies can be several meV off.", "The magnetic order is undecided, since the lowest states are too close to rank with confidence. One of them has a net moment of 1.6 μB per formula unit, and the values are for another. Spins are parallel out to 4.56 Å, and opposed in all of the Ni3–Ni3 pairs at 4.70 Å and in none of the Ni2–Ni2 pairs at 4.89 Å. The spins form (001) layers 1.9 to 4.5 Å apart, three up and three down. DFT often gives a metal weak moments that the real one lacks, so this one's may not be real.", "This is the lowest state found from 31 collinear starts. The list's distances and energies, per magnetic atom, are from rougher runs with fewer k-points, on the structure relaxed from parallel spins. With the full k-points, and relaxed only where that promised a gain, this state lies 0.5 meV per magnetic atom below parallel spins. Relaxing this order promised next to no gain, so its structure is the one to which the parallel start relaxed. The atoms that count as magnetic here are 8/9 of the Ni."]}}